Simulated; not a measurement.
{"formula": "ZrTi3", "space_group": "Cmcm", "property": "orbital make-up of the electronic states", "method": {"name": "r²SCAN, with Löwdin's projections of the states", "program": "our DFT code", "known_error": "In our tests on 61 crystals, our DFT code and VASP agreed within 0.05 eV on a centre and 1 point on a share nine times in ten, but another choice of orbitals often changes a share by 10 to 60% of itself, and typically moves a centre by 0.1 eV, or by 0.3 for an early metal's d and 0.7 for a metal's p."}, "notes": ["Our DFT code projects the states on free atoms' orbitals, made orthogonal by Löwdin's method, and our own script averages over energy, so counts and shares are approximate.", "A shell's centre is the mean energy of the middle 80% of its filled states, over all its element's atoms, and its marks are the means around their 10% and 90% points. Its count includes its share of the bonds, so a formally empty shell has one too.", "Energies are from the Fermi level, and states are counted down to −17 eV. A shell may have gaps between its marks, so its centre is a mean and needn't be a level. Weight in a distant band can pull a mark far out, and the centre too.", "Densities of states are of both spins, and are converged to about 5%, except beside narrow peaks and in dips. Those at the Fermi level are averaged over about 0.1 eV, so beside a steep edge they take in its tail.", "The rest of the states lies in shells that aren't named, such as most elements' outer s, or in no orbital, as between the atoms. Most metals' empty p shells aren't projected on, so their neighbours' counts and shares take in part of that weight."], "caution": "The crystal's structure or ground state is in some doubt; see the notes after the results.", "structure": {"cell": {"a": 6.063, "b": 10.429, "c": 4.777}, "sites": [["Zr", "4c", 0, 0.0885, 0.25], ["Ti", "4c", 0, 0.5861, 0.25], ["Ti", "8g", 0.2444, 0.3324, 0.25]], "relaxed_in": "r²SCAN", "starting_structure": "a calculated one from the Open Quantum Materials Database"}, "values": {"filled_shells": {"Zr 4d": {"electrons_per_atom": 3.3, "centre_eV": -1.74, "lower_mark_eV": -3.0, "upper_mark_eV": -0.6}, "Ti 3d": {"electrons_per_atom": 2.9, "centre_eV": -1.34, "lower_mark_eV": -2.6, "upper_mark_eV": -0.4}}, "states_at_the_fermi_level_per_eV_per_atom": 0.87, "mean_states_per_eV_per_atom_in_ranges_from_the_fermi_level": {"−1.5 to 0 eV": 1.19, "−0.3 to 0 eV": 0.76, "0 to 0.3 eV": 1.5, "0 to 1.5 eV": 1.91}, "shares_at_the_fermi_level_percent": {"Ti 3d": 74, "Zr 4d": 16, "the rest": 10}, "states_at_the_fermi_level_per_eV_per_atom_of_its_element": {"Zr 4d": 0.57, "Ti 3d": 0.85}}, "ground_state": {"method": "r²SCAN", "program": "our DFT code", "energy_above_hull_meV_per_atom": 71, "magnetic_order": "none"}, "notes_on_the_results": {"notes": ["Within 1.5 eV of the Fermi level the density of states, per eV and atom and averaged over about 0.1 eV, is highest (2.37) at +1.05 eV. Within 1.5 eV of the Fermi level it is lowest (0.70) at −0.35 eV.", "The remaining notes are on the crystal's structure and ground state.", "Another structure of this formula, one from the Materials Project in space group P6_3/mmc, lies 27 meV per atom below the crystal."]}, "run_times": {"this_property": ["Our DFT code, r²SCAN single point with density of states (8 atoms, 392 k-points, 2,366-point k-mesh for the density of states): 34 s on 16 vCPUs (Intel Xeon)."]}}